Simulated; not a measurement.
{"material": "amorphous Al₀.₆Ti₀.₄O₁.₇ on Si", "family": "amorphous insulators on silicon, germanium and other cubic channels", "design": {"channel": "Si", "host": "Al", "guest": "Ti", "share": 0.4, "nitrogen": 0}, "what": "one periodic stack of amorphous Al₀.₆Ti₀.₄O₁.₇ and Si(001), with two interfaces", "formula": "Al28Ti19O96Si88", "method": "A stack is periodic, with two abrupt interfaces on Si(001), and has no native oxide, interlayer, hydrogen or fixed charge. The insulator has just enough extra anions to take the electrons of the faces' cut bonds. The insulator was melted and quenched between the faces by the learned potential PET-MAD, with every mass set to 25 u, under restraints that keep the channel whole, its back bonds free of anions, the anions apart and the film unpolarised. Then r²SCAN relaxed it for up to about eight steps at one k-point, with the channel's inner planes held, and lined up the two sides by the potentials at their atoms. The insulator's edges are medians over 6 cells of the glass alone, which PET-MAD quenched and r²SCAN relaxed. They are from PBE0 with 1/ε∞ of exact exchange, in one snapshot of PET-MAD's zero-point and 300 K vibrations. The channel's edges are HSE06's at r²SCAN's lattice, with the valence edge raised as spin–orbit coupling raises r²SCAN's. The code is our DFT code, but for the channel's lattice and spin–orbit shift and the glass's ε∞, which are VASP's.", "check_against_measurements": {"summary": "This method failed its check, against internal photoemission from one group on 12 channels and photoemission from seven groups on silicon. Between channels, a change in the insulator's conduction edge over the channel's valence edge was 0.68 eV off (root mean square), where 0.5 was allowed and predicting no change gives 0.70. A change of insulator was 0.69 eV off for electrons, against 0.64, and 0.87 for holes, against 0.92. Without silica, both were about twice as far off as predicting no change. Against internal photoemission, the conduction edges of insulators other than silica lay 0.5 eV too low on silicon, on average, and 0.5 eV too high on germanium. Barriers for holes were 0.7 eV too high on average, and Al₂O₃'s and HfO₂'s on silicon 0.9 to 2.3 eV too high. Nine of the alloy channels weren't compared, SiGe among them. The channel's gap, which the barrier for electrons subtracts, is unchecked, as are the density, the permittivity and the bonds.", "properties": {}}, "caveats": ["The potential feels no long-range field, and it sets where the ions near the interface end up, and so the interface's dipole. Melting eight pairs again in r²SCAN moved their mean barriers by up to 0.7 eV, and the standard errors leave that out.", "A stack has a gap if r²SCAN gives it over 0.3 eV at its one k-point. The others are averaged in, and the mean is unsound if they are the majority.", "By our own rule, a cell is partly crystallised if its cations' strongest Bragg peak is over half a perfect crystal's. Glassy ones have 0.15 to 0.4 of it, and some lie between.", "The hybrid's gaps of these glasses can miss those of real films by about 2 eV either way. Silica's is 9.9 eV against a measured 8.9 (Afanas'ev and Stesmans, 2000)."], "why_null": "On silicon, melts by this potential put the conduction edges of Al₂O₃, AlN and ZrO₂ 0.9 to 1.7 eV below those from internal photoemission, so such melts' barriers are left null where the cations are mostly Al or mostly Zr.", "against_photoemission": "This very pair wasn't compared. In the check's Al₂O₃ on Si, the insulator's conduction edge over the channel's valence edge is 1.37 eV below the median of 4 series of measurements (whose values span 0.6 eV), and the barrier for holes is 1.87 eV above the median of 6 series of measurements (whose values span 1.0 eV). This design may miss by another amount.", "this_stack": {"electron_barrier_ev": null, "hole_barrier_ev": null, "r2scan_gap_at_one_k_point_ev": 0.178}, "mean_of_all_stacks": {"electron_barrier_ev": null, "hole_barrier_ev": null, "percent_with_a_gap": 0.0}, "partly_crystallised": false, "strongest_bragg_peak_of_the_cations": 0.234, "mean_atom_of_the_channel_faces": {"bonds_to_insulator_anions": 2.0, "bonds_to_insulator_cations": 0.062, "bonds_along_the_face": 0.0, "share_with_under_four_bonds": 0.0}, "largest_force_left_ev_angstrom": 0.103, "quench_ps": 14.1, "structure_from_learned_potential": {"lattice_angstrom": [[10.88, 0.0, 0.0], [0.0, 10.88, 0.0], [0.0, 0.0, 31.364]], "sites_fractional": [["Si", 0.0198, 0.0241, 0.4383], ["Si", 0.2275, 0.233, 0.4367], ["Si", 0.9753, 0.4913, 0.4336], ["Si", 0.2741, 0.7841, 0.4342], ["Si", 0.4936, 0.9807, 0.4312], ["Si", 0.7807, 0.273, 0.4362], ["Si", 0.5141, 0.5249, 0.4328], ["Si", 0.734, 0.7185, 0.4332], ["Si", 0.1243, 0.3789, 0.3931], ["Si", 0.3761, 0.1284, 0.3929], ["Si", 0.1209, 0.8789, 0.3931], ["Si", 0.3736, 0.6328, 0.3903], ["Si", 0.6256, 0.3741, 0.3936], ["Si", 0.8801, 0.1283, 0.392], ["Si", 0.6339, 0.8706, 0.3901], ["Si", 0.8691, 0.6187, 0.3864], ["Si", 0.0032, 0.2529, 0.3476], ["Si", 0.2497, 0.0017, 0.3484], ["Si", 1.0, 0.7505, 0.3481], ["Si", 0.2498, 0.5016, 0.3484], ["Si", 0.5009, 0.2508, 0.3488], ["Si", 0.7544, 0.0022, 0.3481], ["Si", 0.5021, 0.7525, 0.3464], ["Si", 0.7446, 0.4941, 0.3457], ["Si", 0.125, 0.125, 0.3035], ["Si", 0.375, 0.375, 0.3035], ["Si", 0.125, 0.625, 0.3035], ["Si", 0.375, 0.875, 0.3035], ["Si", 0.625, 0.125, 0.3035], ["Si", 0.875, 0.375, 0.3035], ["Si", 0.625, 0.625, 0.3035], ["Si", 0.875, 0.875, 0.3035], ["Si", 0.0, 0.0, 0.2602], ["Si", 0.25, 0.25, 0.2602], ["Si", 0.0, 0.5, 0.2602], ["Si", 0.25, 0.75, 0.2602], ["Si", 0.5, 0.0, 0.2602], ["Si", 0.75, 0.25, 0.2602], ["Si", 0.5, 0.5, 0.2602], ["Si", 0.75, 0.75, 0.2602], ["Si", 0.125, 0.375, 0.2168], ["Si", 0.375, 0.125, 0.2168], ["Si", 0.125, 0.875, 0.2168], ["Si", 0.375, 0.625, 0.2168], ["Si", 0.625, 0.375, 0.2168], ["Si", 0.875, 0.125, 0.2168], ["Si", 0.625, 0.875, 0.2168], ["Si", 0.875, 0.625, 0.2168], ["Si", 0.0, 0.25, 0.1734], ["Si", 0.25, 0.0, 0.1734], ["Si", 0.0, 0.75, 0.1734], ["Si", 0.25, 0.5, 0.1734], ["Si", 0.5, 0.25, 0.1734], ["Si", 0.75, 0.0, 0.1734], ["Si", 0.5, 0.75, 0.1734], ["Si", 0.75, 0.5, 0.1734], ["Si", 0.125, 0.125, 0.1301], ["Si", 0.375, 0.375, 0.1301], ["Si", 0.125, 0.625, 0.1301], ["Si", 0.375, 0.875, 0.1301], ["Si", 0.625, 0.125, 0.1301], ["Si", 0.875, 0.375, 0.1301], ["Si", 0.625, 0.625, 0.1301], ["Si", 0.875, 0.875, 0.1301], ["Si", 0.0006, 0.9987, 0.0831], ["Si", 0.2462, 0.2482, 0.0869], ["Si", 0.0063, 0.4969, 0.0876], ["Si", 0.2482, 0.749, 0.0813], ["Si", 0.4979, 0.0004, 0.0892], ["Si", 0.7496, 0.2505, 0.0889], ["Si", 0.4984, 0.5075, 0.0862], ["Si", 0.7454, 0.7542, 0.0863], ["Si", 0.1294, 0.3737, 0.0414], ["Si", 0.3688, 0.1156, 0.0461], ["Si", 0.1149, 0.8692, 0.0345], ["Si", 0.3862, 0.6272, 0.0358], ["Si", 0.6258, 0.3773, 0.0475], ["Si", 0.8691, 0.1317, 0.043], ["Si", 0.6195, 0.8867, 0.0434], ["Si", 0.8719, 0.6184, 0.049], ["Si", 0.976, 0.272, 0.0001], ["Si", 0.2768, 0.9768, 0.9963], ["Si", 0.9792, 0.7205, 0.9964], ["Si", 0.2916, 0.4587, 0.9992], ["Si", 0.4969, 0.2494, 0.0097], ["Si", 0.7055, 0.0492, 0.0022], ["Si", 0.5023, 0.7789, 0.9924], ["Si", 0.7702, 0.4778, 0.0043], ["Al", 0.7422, 0.6819, 0.9364], ["O", 0.2749, 0.9921, 0.65], ["O", 0.4995, 0.9153, 0.8097], ["O", 0.5151, 0.998, 0.904], ["O", 0.522, 0.7278, 0.5249], ["Ti", 0.9586, 0.8469, 0.7888], ["O", 0.9456, 0.7645, 0.6424], ["O", 0.7579, 0.9606, 0.5507], ["O", 0.4778, 0.3104, 0.772], ["O", 0.6835, 0.7537, 0.5992], ["O", 0.8742, 0.2198, 0.7926], ["Al", 0.359, 0.9584, 0.9165], ["Al", 0.913, 0.9007, 0.6823], ["O", 0.9117, 0.2397, 0.6535], ["O", 0.3114, 0.3836, 0.7133], ["O", 0.7292, 0.0966, 0.6234], ["O", 0.4437, 0.36, 0.5489], ["O", 0.7096, 0.5463, 0.9647], ["Al", 0.9957, 0.1373, 0.6855], ["O", 0.2016, 0.4232, 0.5612], ["Ti", 0.3385, 0.3583, 0.9113], ["O", 0.8758, 0.9925, 0.8053], ["O", 0.5291, 0.4452, 0.6968], ["O", 0.3748, 0.4672, 0.8721], ["O", 0.5992, 0.1531, 0.9879], ["O", 0.4354, 0.4753, 0.4722], ["O", 0.176, 0.5976, 0.8185], ["Al", 0.8811, 0.1314, 0.8468], ["O", 0.1279, 0.1244, 0.4476], ["O", 0.642, 0.4849, 0.5708], ["Al", 0.2949, 0.1031, 0.6937], ["Ti", 0.8262, 0.4548, 0.5767], ["O", 0.5803, 0.1649, 0.5485], ["O", 0.4347, 0.1549, 0.8336], ["Ti", 0.2848, 0.5548, 0.5936], ["O", 0.8757, 0.7465, 0.9606], ["O", 0.1473, 0.182, 0.7052], ["O", 0.2053, 0.2728, 0.8954], ["O", 0.6764, 0.236, 0.6961], ["O", 0.3956, 0.3464, 0.984], ["O", 0.7901, 0.5739, 0.885], ["Al", 0.3332, 0.5421, 0.824], ["O", 0.2686, 0.9247, 0.8721], ["O", 0.5381, 0.9791, 0.6194], ["O", 0.9154, 0.2714, 0.8801], ["Ti", 0.5749, 0.64, 0.571], ["Al", 0.6941, 0.9392, 0.6049], ["O", 0.5545, 0.2963, 0.6272], ["Al", 0.423, 0.353, 0.661], ["O", 0.5279, 0.8205, 0.7425], ["O", 0.2684, 0.2896, 0.4818], ["O", 0.8842, 0.0612, 0.7167], ["Al", 0.1127, 0.4585, 0.8016], ["O", 0.0299, 0.2061, 0.9586], ["Al", 0.3921, 0.9021, 0.6231], ["O", 0.0851, 0.6279, 0.9802], ["O", 0.0313, 0.4865, 0.9026], ["Al", 0.1541, 0.0057, 0.8436], ["O", 0.3627, 0.0799, 0.7471], ["O", 0.341, 0.8521, 0.5731], ["Ti", 0.5586, 0.1715, 0.873], ["O", 0.7619, 0.2954, 0.5732], ["Al", 0.8133, 0.0905, 0.7647], ["O", 0.3683, 0.7095, 0.8366], ["Ti", 0.3304, 0.4143, 0.5158], ["O", 0.2623, 0.0446, 0.9504], ["O", 0.3063, 0.4167, 0.6296], ["Al", 0.1376, 0.0337, 0.6181], ["O", 0.9597, 0.7708, 0.5475], ["O", 0.1124, 0.8624, 0.8177], ["O", 0.7179, 0.386, 0.7648], ["O", 0.1622, 0.6591, 0.6064], ["O", 0.2591, 0.3795, 0.8045], ["Al", 0.0583, 0.2104, 0.9047], ["O", 0.1957, 0.1246, 0.8093], ["Ti", 0.5826, 0.8319, 0.6872], ["Al", 0.1573, 0.3503, 0.71], ["O", 0.1546, 0.189, 0.6138], ["O", 0.3181, 0.5948, 0.5356], ["O", 0.0284, 0.0773, 0.871], ["Ti", 0.3252, 0.2145, 0.796], ["Ti", 0.6943, 0.3916, 0.7053], ["O", 0.8125, 0.7553, 0.4748], ["Al", 0.5881, 0.3193, 0.5718], ["O", 0.8183, 0.5198, 0.6361], ["O", 0.4778, 0.2561, 0.9121], ["Ti", 0.5843, 0.137, 0.6552], ["O", 0.8861, 0.7235, 0.8141], ["Al", 0.851, 0.1901, 0.6033], ["O", 0.4444, 0.7976, 0.6622], ["Al", 0.0484, 0.7661, 0.596], ["Ti", 0.9424, 0.9575, 0.5423], ["Ti", 0.4945, 0.7436, 0.7982], ["O", 0.5954, 0.7606, 0.9523], ["O", 0.8729, 0.3769, 0.987], ["O", 0.8797, 0.3808, 0.4497], ["O", 0.0892, 0.9201, 0.5819], ["Ti", 0.6787, 0.9476, 0.9073], ["O", 0.7345, 0.0745, 0.8734], ["O", 0.5726, 0.0089, 0.7012], ["Al", 0.4327, 0.4421, 0.7437], ["O", 0.3893, 0.879, 0.4436], ["Al", 0.7636, 0.6931, 0.8473], ["O", 0.3867, 0.8734, 0.9729], ["O", 0.447, 0.6175, 0.6041], ["O", 0.9472, 0.8308, 0.7321], ["O", 0.9755, 0.3898, 0.5968], ["Al", 0.6241, 0.2728, 0.7903], ["O", 0.5581, 0.0158, 0.4763], ["O", 0.63, 0.6831, 0.8182], ["O", 0.9497, 0.4515, 0.8171], ["O", 0.1735, 0.7092, 0.8995], ["O", 0.9433, 0.1017, 0.5696], ["O", 0.868, 0.416, 0.7091], ["Al", 0.8938, 0.3727, 0.7673], ["O", 0.7427, 0.1975, 0.4792], ["O", 0.683, 0.6811, 0.688], ["O", 0.8509, 0.5543, 0.5351], ["Ti", 0.9022, 0.4448, 0.8747], ["O", 0.0942, 0.4077, 0.6636], ["O", 0.2365, 0.7647, 0.4838], ["O", 0.7472, 0.9888, 0.957], ["O", 0.2539, 0.4841, 0.9485], ["Al", 0.9359, 0.406, 0.6554], ["Al", 0.134, 0.5881, 0.9295], ["O", 0.4146, 0.19, 0.6723], ["O", 0.7394, 0.7985, 0.8897], ["O", 0.0227, 0.0009, 0.6577], ["Al", 0.1455, 0.3464, 0.6084], ["Ti", 0.6668, 0.0829, 0.5132], ["O", 0.6472, 0.2845, 0.8448], ["Ti", 0.7832, 0.6949, 0.6441], ["O", 0.971, 0.9831, 0.486], ["O", 0.0159, 0.5827, 0.4717], ["Al", 0.9184, 0.67, 0.5049], ["O", 0.4256, 0.5695, 0.7768], ["O", 0.0615, 0.3882, 0.7535], ["O", 0.6517, 0.1122, 0.7744], ["Ti", 0.3564, 0.7559, 0.5265], ["Al", 0.2139, 0.757, 0.8498], ["O", 0.7569, 0.8831, 0.6587], ["Ti", 0.5137, 0.0003, 0.7604], ["O", 0.6243, 0.6211, 0.4462]]}, "structure_after_r2scan": {"lattice_angstrom": [[10.88, 0.0, 0.0], [0.0, 10.88, 0.0], [0.0, 0.0, 31.364]], "sites_fractional": [["Si", 0.0221, 0.0257, 0.4368], ["Si", 0.2301, 0.2308, 0.4353], ["Si", 0.9789, 0.4892, 0.4311], ["Si", 0.2757, 0.7838, 0.4331], ["Si", 0.4953, 0.9764, 0.431], ["Si", 0.7826, 0.2749, 0.4348], ["Si", 0.5171, 0.525, 0.431], ["Si", 0.7372, 0.7159, 0.4318], ["Si", 0.1277, 0.3768, 0.3924], ["Si", 0.3781, 0.1252, 0.3931], ["Si", 0.1223, 0.8791, 0.3927], ["Si", 0.3747, 0.6328, 0.3898], ["Si", 0.6259, 0.3727, 0.3931], ["Si", 0.8801, 0.1283, 0.3917], ["Si", 0.6355, 0.869, 0.3901], ["Si", 0.8716, 0.6177, 0.3852], ["Si", 0.0038, 0.2526, 0.3471], ["Si", 0.2507, 0.0018, 0.3479], ["Si", 0.0007, 0.7508, 0.3474], ["Si", 0.2508, 0.5016, 0.3478], ["Si", 0.5009, 0.2495, 0.3484], ["Si", 0.754, 0.002, 0.3478], ["Si", 0.5028, 0.7526, 0.346], ["Si", 0.7445, 0.4938, 0.3452], ["Si", 0.125, 0.125, 0.3035], ["Si", 0.375, 0.375, 0.3035], ["Si", 0.125, 0.625, 0.3035], ["Si", 0.375, 0.875, 0.3035], ["Si", 0.625, 0.125, 0.3035], ["Si", 0.875, 0.375, 0.3035], ["Si", 0.625, 0.625, 0.3035], ["Si", 0.875, 0.875, 0.3035], ["Si", 0.0, 0.0, 0.2602], ["Si", 0.25, 0.25, 0.2602], ["Si", 0.0, 0.5, 0.2602], ["Si", 0.25, 0.75, 0.2602], ["Si", 0.5, 0.0, 0.2602], ["Si", 0.75, 0.25, 0.2602], ["Si", 0.5, 0.5, 0.2602], ["Si", 0.75, 0.75, 0.2602], ["Si", 0.125, 0.375, 0.2168], ["Si", 0.375, 0.125, 0.2168], ["Si", 0.125, 0.875, 0.2168], ["Si", 0.375, 0.625, 0.2168], ["Si", 0.625, 0.375, 0.2168], ["Si", 0.875, 0.125, 0.2168], ["Si", 0.625, 0.875, 0.2168], ["Si", 0.875, 0.625, 0.2168], ["Si", 0.0, 0.25, 0.1734], ["Si", 0.25, 0.0, 0.1734], ["Si", 0.0, 0.75, 0.1734], ["Si", 0.25, 0.5, 0.1734], ["Si", 0.5, 0.25, 0.1734], ["Si", 0.75, 0.0, 0.1734], ["Si", 0.5, 0.75, 0.1734], ["Si", 0.75, 0.5, 0.1734], ["Si", 0.125, 0.125, 0.1301], ["Si", 0.375, 0.375, 0.1301], ["Si", 0.125, 0.625, 0.1301], ["Si", 0.375, 0.875, 0.1301], ["Si", 0.625, 0.125, 0.1301], ["Si", 0.875, 0.375, 0.1301], ["Si", 0.625, 0.625, 0.1301], ["Si", 0.875, 0.875, 0.1301], ["Si", 0.9991, 0.9997, 0.0835], ["Si", 0.2458, 0.2481, 0.0868], ["Si", 0.007, 0.4952, 0.0878], ["Si", 0.248, 0.7492, 0.0818], ["Si", 0.4964, 0.0024, 0.0894], ["Si", 0.7487, 0.2513, 0.0879], ["Si", 0.4991, 0.5066, 0.0859], ["Si", 0.7461, 0.7531, 0.0867], ["Si", 0.1276, 0.3704, 0.0407], ["Si", 0.3681, 0.1172, 0.0455], ["Si", 0.1162, 0.8715, 0.0356], ["Si", 0.382, 0.6249, 0.0358], ["Si", 0.6272, 0.3806, 0.0455], ["Si", 0.8671, 0.1293, 0.0419], ["Si", 0.619, 0.8879, 0.0445], ["Si", 0.8728, 0.6168, 0.0495], ["Si", 0.9748, 0.2686, 0.999], ["Si", 0.2728, 0.9804, 0.9961], ["Si", 0.9824, 0.7263, 0.9998], ["Si", 0.2893, 0.4552, 0.9985], ["Si", 0.4969, 0.2498, 0.0093], ["Si", 0.7013, 0.0479, 0.0012], ["Si", 0.4939, 0.7827, 0.9963], ["Si", 0.7759, 0.4792, 0.0024], ["Al", 0.7385, 0.7051, 0.9476], ["O", 0.2819, 0.9836, 0.6472], ["O", 0.4846, 0.9078, 0.8052], ["O", 0.5121, 0.9867, 0.9022], ["O", 0.5235, 0.7186, 0.5213], ["Ti", 0.9576, 0.8303, 0.7877], ["O", 0.9517, 0.7595, 0.6398], ["O", 0.7633, 0.9607, 0.5488], ["O", 0.4808, 0.2952, 0.7701], ["O", 0.6895, 0.7464, 0.5948], ["O", 0.8772, 0.204, 0.7895], ["Al", 0.3552, 0.9498, 0.9167], ["Al", 0.9181, 0.89, 0.6807], ["O", 0.9152, 0.2298, 0.6556], ["O", 0.314, 0.3731, 0.7108], ["O", 0.7387, 0.0978, 0.6215], ["O", 0.447, 0.3663, 0.5491], ["O", 0.7252, 0.5525, 0.9614], ["Al", 0.9995, 0.1243, 0.6853], ["O", 0.2016, 0.4194, 0.56], ["Ti", 0.3292, 0.3515, 0.9106], ["O", 0.8784, 0.9778, 0.803], ["O", 0.5316, 0.4354, 0.6964], ["O", 0.3689, 0.4565, 0.8706], ["O", 0.597, 0.1527, 0.9865], ["O", 0.4406, 0.4774, 0.4718], ["O", 0.177, 0.5839, 0.8146], ["Al", 0.8829, 0.1127, 0.8449], ["O", 0.1286, 0.1256, 0.4483], ["O", 0.653, 0.4798, 0.5668], ["Al", 0.2999, 0.0962, 0.6896], ["Ti", 0.8313, 0.445, 0.5722], ["O", 0.5752, 0.1632, 0.5463], ["O", 0.428, 0.1435, 0.8324], ["Ti", 0.2897, 0.5474, 0.5915], ["O", 0.8726, 0.7703, 0.9681], ["O", 0.1522, 0.1732, 0.7025], ["O", 0.199, 0.2651, 0.893], ["O", 0.6785, 0.2238, 0.6959], ["O", 0.3945, 0.3451, 0.9826], ["O", 0.776, 0.5281, 0.87], ["Al", 0.3338, 0.5333, 0.8225], ["O", 0.2679, 0.9129, 0.8717], ["O", 0.5449, 0.9812, 0.6148], ["O", 0.9136, 0.2517, 0.8772], ["Ti", 0.5791, 0.6341, 0.567], ["Al", 0.702, 0.9413, 0.6023], ["O", 0.5621, 0.2935, 0.6255], ["Al", 0.4278, 0.3456, 0.6591], ["O", 0.535, 0.8089, 0.74], ["O", 0.275, 0.2888, 0.4802], ["O", 0.887, 0.044, 0.7148], ["Al", 0.1154, 0.4447, 0.7974], ["O", 0.0258, 0.2005, 0.9572], ["Al", 0.4018, 0.9003, 0.6196], ["O", 0.0752, 0.6294, 0.978], ["O", 0.0214, 0.4802, 0.9017], ["Al", 0.1553, 0.9915, 0.842], ["O", 0.3659, 0.0698, 0.7429], ["O", 0.3495, 0.8481, 0.5701], ["Ti", 0.5469, 0.1577, 0.8732], ["O", 0.7625, 0.2855, 0.5699], ["Al", 0.8151, 0.0749, 0.7625], ["O", 0.3654, 0.7, 0.8344], ["Ti", 0.3354, 0.4146, 0.5133], ["O", 0.258, 0.0415, 0.9488], ["O", 0.3109, 0.4083, 0.6278], ["Al", 0.1417, 0.0255, 0.6159], ["O", 0.964, 0.7655, 0.5459], ["O", 0.1133, 0.8484, 0.8158], ["O", 0.721, 0.37, 0.7661], ["O", 0.1684, 0.6521, 0.6054], ["O", 0.2605, 0.3649, 0.8007], ["Al", 0.0549, 0.1964, 0.9036], ["O", 0.1953, 0.1073, 0.8057], ["Ti", 0.5923, 0.8218, 0.6848], ["Al", 0.1603, 0.3412, 0.7057], ["O", 0.1655, 0.1801, 0.6126], ["O", 0.3153, 0.5936, 0.5336], ["O", 0.0305, 0.0619, 0.8695], ["Ti", 0.3228, 0.2006, 0.793], ["Ti", 0.6923, 0.3785, 0.7077], ["O", 0.8149, 0.7499, 0.4742], ["Al", 0.592, 0.3158, 0.5694], ["O", 0.8386, 0.5175, 0.6299], ["O", 0.4654, 0.2443, 0.9108], ["Ti", 0.5928, 0.1332, 0.6516], ["O", 0.8811, 0.7144, 0.8155], ["Al", 0.8681, 0.1957, 0.6008], ["O", 0.4579, 0.7923, 0.657], ["Al", 0.0555, 0.7594, 0.5938], ["Ti", 0.9473, 0.9514, 0.5406], ["Ti", 0.4913, 0.7373, 0.796], ["O", 0.5879, 0.7654, 0.9561], ["O", 0.8746, 0.3755, 0.9853], ["O", 0.8813, 0.3825, 0.4486], ["O", 0.0977, 0.9115, 0.5797], ["Ti", 0.6771, 0.9348, 0.9054], ["O", 0.7375, 0.0501, 0.8698], ["O", 0.5778, 0.9973, 0.6975], ["Al", 0.4325, 0.4282, 0.743], ["O", 0.3925, 0.8751, 0.4468], ["Al", 0.7594, 0.6742, 0.849], ["O", 0.3809, 0.8734, 0.9738], ["O", 0.4544, 0.6076, 0.6011], ["O", 0.9445, 0.8153, 0.7308], ["O", 0.9709, 0.3528, 0.5942], ["Al", 0.6244, 0.2554, 0.7903], ["O", 0.5651, 0.0149, 0.475], ["O", 0.6268, 0.6913, 0.819], ["O", 0.957, 0.4337, 0.8133], ["O", 0.1706, 0.6941, 0.8969], ["O", 0.954, 0.0916, 0.5705], ["O", 0.8628, 0.4112, 0.7069], ["Al", 0.8974, 0.3581, 0.7653], ["O", 0.7441, 0.2023, 0.4787], ["O", 0.6933, 0.6728, 0.6832], ["O", 0.8689, 0.5446, 0.5324], ["Ti", 0.9017, 0.4252, 0.8705], ["O", 0.0957, 0.4022, 0.6597], ["O", 0.2325, 0.7604, 0.4823], ["O", 0.7379, 0.9883, 0.9545], ["O", 0.2452, 0.4768, 0.948], ["Al", 0.9366, 0.3958, 0.6539], ["Al", 0.124, 0.5794, 0.9289], ["O", 0.4207, 0.183, 0.6692], ["O", 0.7413, 0.7744, 0.894], ["O", 0.0307, 0.9902, 0.6568], ["Al", 0.1504, 0.3362, 0.606], ["Ti", 0.6701, 0.0858, 0.512], ["O", 0.644, 0.2625, 0.8447], ["Ti", 0.7912, 0.6882, 0.6387], ["O", 0.9717, 0.9805, 0.4845], ["O", 0.0235, 0.5817, 0.4685], ["Al", 0.9262, 0.6668, 0.502], ["O", 0.4289, 0.5562, 0.776], ["O", 0.0627, 0.3766, 0.7488], ["O", 0.6529, 0.0965, 0.7725], ["Ti", 0.3583, 0.7542, 0.5229], ["Al", 0.2117, 0.7444, 0.8481], ["O", 0.7627, 0.8776, 0.6548], ["Ti", 0.5147, 0.9889, 0.7558], ["O", 0.6279, 0.6188, 0.4452]]}, "definitions": "The barrier for holes is the channel's valence edge less the insulator's, and that for electrons is the insulator's conduction edge less the channel's. By our own rule, the glass's valence edge passes over one filled level for every 20 anions, which in oxides usually puts it 0.2 to 0.7 eV under the highest, and with nitrogen can put it further. Its conduction edge passes over up to as many empty levels that are spread over fewer than ten atoms.", "run_times": ["r²SCAN and HSE06 on the channel's crystal in our DFT code (8 atoms): 26 s on 16 vCPUs (Intel Xeon).", "melt, quench and vibrations of the glass with PET-MAD, 6 runs (116 atoms): 2,642 to 3,675 s each on 4 vCPUs (AMD EPYC).", "r²SCAN relaxation of the glass in our DFT code, 6 runs (116 atoms): 158 to 396 s each on 16 vCPUs (AMD EPYC, Intel Xeon).", "levels of the glass in our DFT code, once with HSE06 and twice with dielectric-dependent PBE0, 6 runs (116 atoms): 231 to 496 s each on 16 vCPUs (AMD EPYC, Intel Xeon).", "melt and quench of the insulator on the channel with PET-MAD, 10 runs (231 atoms): 546 to 1,390 s each on 16 vCPUs (AMD EPYC, Intel Xeon).", "r²SCAN relaxation of the stack in our DFT code, 10 runs (231 atoms): 134 to 501 s each on 16 vCPUs (AMD EPYC, Intel Xeon)."]}